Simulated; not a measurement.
{"formula": "Ba2Sr2Sb2S", "space_group": "I4/mmm", "property": "band gap under pressure", "method": {"name": "r²SCAN+rVV10, from cells of slightly less and more volume with the shape and atoms relaxed, at 0 K", "program": "dft", "known_error": "In our tests of r²SCAN on nine mostly stiff crystals without moments, the gap's dE/d ln V was on average 1.0 eV from the measured one and its dE/dP 7 meV per GPa, though a soft crystal's error per GPa can be many times that."}, "notes": ["The slopes leave out spin–orbit coupling, which can change them.", "The remaining notes are on the crystal's structure and ground state.", "Without spin–orbit coupling, a narrow gap in r²SCAN+rVV10 of a compound of Sb, Te, Hg or Tl can be too wide as well as too narrow.", "With spin–orbit coupling a gap in r²SCAN+rVV10 is usually too narrow, so it needn't be nearer the real one than the gap without."], "structure": {"cell": {"a": 5.478, "c": 18.052}, "sites": [["Ba", "4e", 0, 0, 0.1763], ["Sr", "4c", 0, 0.5, 0], ["Sb", "4e", 0, 0, 0.3702], ["S", "2a", 0, 0, 0]], "relaxed_in": "r²SCAN+rVV10", "starting_structure": "a calculated one from the Alexandria database"}, "values": {"gap_slope_with_pressure_meV_per_GPa": -39.4, "gap_slope_with_log_volume_eV": 1.41, "least_direct_gap_slope_with_log_volume_eV": 1.33, "hydrostatic_bulk_modulus_GPa": 35.7}, "ground_state": {"method": "r²SCAN+rVV10", "program": "dft", "energy_above_hull_meV_per_atom": 45, "band_gap_eV": 0.89, "band_gap_with_spin_orbit_eV": 0.78, "magnetic_order": "none"}, "notes_on_the_results": {"notes": ["With 2% less and more volume (steps of 0.02 in ln V), and the shape and atoms relaxed, the pressure changes by +0.75 and −0.68 GPa, which is a bulk modulus of 35.7 GPa. Each 1% of volume changes a by 0.33% and c by 0.34%.", "The r²SCAN+rVV10 gap changes by −29 meV when squeezed and by +27 meV when stretched, so dE/d ln V is 1.41 eV and dE/dP is −39.4 meV per GPa.", "The least direct gap changes by −27 meV when squeezed and by +26 meV when stretched, so its dE/d ln V is 1.33 eV and its dE/dP is −37.1 meV per GPa."]}, "run_times": {"this_property": ["r²SCAN+rVV10 relaxation in a fixed cell, 5 runs (7 atoms, 147 k-points): from 6 s (2 steps) to 14 s (4 steps) on 16 vCPUs (AMD EPYC), summing to 48 s.", "r²SCAN+rVV10 single point with band energies, 3 runs (7 atoms, 100 k-points, bands at 22 k-points): 13 s each on 4 vCPUs (AMD EPYC), summing to 39 s.", "Together these used 15 vCPU-minutes."]}}